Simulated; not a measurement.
{"material": "amorphous Sr₀.₇Ta₀.₃O₁.₄₅ on GaN", "family": "amorphous insulators on GaN and silicon carbide", "design": {"channel": "GaN", "host": "Sr", "guest": "Ta", "share": 0.3, "nitrogen": 0}, "what": "one periodic stack of amorphous Sr₀.₇Ta₀.₃O₁.₄₅ and GaN(0001), with two interfaces", "formula": "Ga120Sr28Ta12H18N120O67", "method": "Quenched from the melt with the learned potential PET-MAD, and partly relaxed in r²SCAN with the channel's inner planes held. The barriers use this stack's line-up, HSE06 edges for the channel, and dielectric-dependent PBE0 edges for the vibrating glass. The channel is two mirrored halves, whose backs are capped with hydrogen and face each other across a gap.", "check_against_measurements": {"summary": "Barriers for holes were compared with 18 photoemission values from three groups, mostly of simple oxides on GaN. A change of insulator within one group's values was 0.63 eV off, against 1.03 eV for predicting no change, but among the metal oxides alone it was hardly better than predicting no change. Barriers for electrons failed the same check (1.6 eV off, no better than no change), and oxynitrides, the interface's own dipole and the other properties are unchecked.", "properties": {"barrier for holes": {"bar": "missed, with an error in a change of 0.63 eV, where 0.5 was allowed and predicting no change gives 1.03", "least_change_taken_as_resolved": "0.65 eV"}}, "failed": {"barrier for electrons": "an error in a change of 1.63 eV, against a bar of 0.50 and 1.60 for predicting no change"}}, "known_limit": "Against 12 measured cases on GaN and SiC, ten of this method's conduction edges were within about 0.8 eV, as often high as low. MgO's was about 3 eV too low, and that of an oxide of Al and Ti 1.5 eV too high. So a change in the barrier for electrons between insulators was no better than predicting none.", "caveats": ["By our own rule, a cell is partly crystallised if its cations' strongest Bragg peak is over half a perfect crystal's. Glassy ones have 0.15 to 0.4 of it, and some lie between.", "The hybrid's gaps of these glasses can miss those of real films by about 2 eV either way. Silica's is 9.9 eV against a measured 8.9 (Afanas'ev and Stesmans, 2000), and MgO's barriers on GaN are 2.3 eV for holes and 0.1 for electrons, against a measured 1.2 and 2.8 (Supardan and colleagues, 2019)."], "quench_ps": 13.8, "partly_crystallised": false, "strongest_bragg_peak_of_the_cations": 0.237, "barriers_ev": {"electrons": 1.677, "holes": 0.665}, "r2scan_gap_at_one_k_point_ev": 1.849, "largest_force_left_ev_angstrom": 0.369, "structure_from_learned_potential": {"lattice_angstrom": [[9.567, 5.524, 0.0], [-9.567, 5.524, 0.0], [0.0, 0.0, 49.175]], "sites_fractional": [["Ga", 0.0031, 0.5019, 0.5688], ["Ga", 0.1688, 0.8318, 0.5702], ["Ga", 0.0008, 0.9954, 0.5711], ["Ga", 0.1682, 0.3333, 0.5718], ["Ga", 0.3321, 0.6634, 0.5713], ["Ga", 0.3349, 0.161, 0.5698], ["Ga", 0.4978, 0.5012, 0.5715], ["Ga", 0.6673, 0.8342, 0.5611], ["Ga", 0.5014, 0.0005, 0.5719], ["Ga", 0.6661, 0.3338, 0.5743], ["Ga", 0.8332, 0.672, 0.5716], ["Ga", 0.8298, 0.162, 0.5721], ["N", 0.1699, 0.6678, 0.5567], ["N", 0.3352, 0.9971, 0.5567], ["N", 0.1667, 0.1658, 0.5588], ["N", 0.3308, 0.4977, 0.5573], ["N", 0.4977, 0.8308, 0.5572], ["N", 0.4999, 0.3333, 0.5588], ["N", 0.6651, 0.6649, 0.5563], ["N", 0.8381, 0.9996, 0.5567], ["N", 0.6673, 0.1691, 0.5583], ["N", 0.8328, 0.5017, 0.5591], ["N", 0.0018, 0.8327, 0.5572], ["N", 0.999, 0.3299, 0.5584], ["Ga", 0.1673, 0.6673, 0.5175], ["Ga", 0.3336, 0.9995, 0.5176], ["Ga", 0.1671, 0.1671, 0.5183], ["Ga", 0.3329, 0.4996, 0.518], ["Ga", 0.4967, 0.8331, 0.517], ["Ga", 0.5007, 0.3332, 0.5187], ["Ga", 0.6665, 0.6638, 0.5167], ["Ga", 0.8367, 0.0028, 0.5167], ["Ga", 0.6667, 0.1677, 0.5188], ["Ga", 0.8323, 0.4995, 0.5187], ["Ga", 0.0003, 0.8331, 0.5179], ["Ga", 0.0001, 0.3326, 0.5183], ["N", 0.0, 0.5, 0.5047], ["N", 0.1667, 0.8333, 0.5047], ["N", 0.0, 0.0, 0.5047], ["N", 0.1667, 0.3333, 0.5047], ["N", 0.3333, 0.6667, 0.5047], ["N", 0.3333, 0.1667, 0.5047], ["N", 0.5, 0.5, 0.5047], ["N", 0.6667, 0.8333, 0.5047], ["N", 0.5, 0.0, 0.5047], ["N", 0.6667, 0.3333, 0.5047], ["N", 0.8333, 0.6667, 0.5047], ["N", 0.8333, 0.1667, 0.5047], ["Ga", 0.0, 0.5, 0.4649], ["Ga", 0.1667, 0.8333, 0.4649], ["Ga", 0.0, 0.0, 0.4649], ["Ga", 0.1667, 0.3333, 0.4649], ["Ga", 0.3333, 0.6667, 0.4649], ["Ga", 0.3333, 0.1667, 0.4649], ["Ga", 0.5, 0.5, 0.4649], ["Ga", 0.6667, 0.8333, 0.4649], ["Ga", 0.5, 0.0, 0.4649], ["Ga", 0.6667, 0.3333, 0.4649], ["Ga", 0.8333, 0.6667, 0.4649], ["Ga", 0.8333, 0.1667, 0.4649], ["N", 0.1667, 0.6667, 0.4519], ["N", 0.3333, 1.0, 0.4519], ["N", 0.1667, 0.1667, 0.4519], ["N", 0.3333, 0.5, 0.4519], ["N", 0.5, 0.8333, 0.4519], ["N", 0.5, 0.3333, 0.4519], ["N", 0.6667, 0.6667, 0.4519], ["N", 0.8333, 1.0, 0.4519], ["N", 0.6667, 0.1667, 0.4519], ["N", 0.8333, 0.5, 0.4519], ["N", 0.0, 0.8333, 0.4519], ["N", 1.0, 0.3333, 0.4519], ["Ga", 0.1667, 0.6667, 0.4121], ["Ga", 0.3333, 1.0, 0.4121], ["Ga", 0.1667, 0.1667, 0.4121], ["Ga", 0.3333, 0.5, 0.4121], ["Ga", 0.5, 0.8333, 0.4121], ["Ga", 0.5, 0.3333, 0.4121], ["Ga", 0.6667, 0.6667, 0.4121], ["Ga", 0.8333, 1.0, 0.4121], ["Ga", 0.6667, 0.1667, 0.4121], ["Ga", 0.8333, 0.5, 0.4121], ["Ga", 0.0, 0.8333, 0.4121], ["Ga", 1.0, 0.3333, 0.4121], ["N", 0.0, 0.5, 0.3991], ["N", 0.1667, 0.8333, 0.3991], ["N", 0.0, 0.0, 0.3991], ["N", 0.1667, 0.3333, 0.3991], ["N", 0.3333, 0.6667, 0.3991], ["N", 0.3333, 0.1667, 0.3991], ["N", 0.5, 0.5, 0.3991], ["N", 0.6667, 0.8333, 0.3991], ["N", 0.5, 0.0, 0.3991], ["N", 0.6667, 0.3333, 0.3991], ["N", 0.8333, 0.6667, 0.3991], ["N", 0.8333, 0.1667, 0.3991], ["Ga", 0.0, 0.5, 0.3593], ["Ga", 0.1667, 0.8333, 0.3593], ["Ga", 0.0, 0.0, 0.3593], ["Ga", 0.1667, 0.3333, 0.3593], ["Ga", 0.3333, 0.6667, 0.3593], ["Ga", 0.3333, 0.1667, 0.3593], ["Ga", 0.5, 0.5, 0.3593], ["Ga", 0.6667, 0.8333, 0.3593], ["Ga", 0.5, 0.0, 0.3593], ["Ga", 0.6667, 0.3333, 0.3593], ["Ga", 0.8333, 0.6667, 0.3593], ["Ga", 0.8333, 0.1667, 0.3593], ["N", 0.1667, 0.6667, 0.3463], ["N", 0.3333, 1.0, 0.3463], ["N", 0.1667, 0.1667, 0.3463], ["N", 0.3333, 0.5, 0.3463], ["N", 0.5, 0.8333, 0.3463], ["N", 0.5, 0.3333, 0.3463], ["N", 0.6667, 0.6667, 0.3463], ["N", 0.8333, 1.0, 0.3463], ["N", 0.6667, 0.1667, 0.3463], ["N", 0.8333, 0.5, 0.3463], ["N", 0.0, 0.8333, 0.3463], ["N", 1.0, 0.3333, 0.3463], ["H", 0.3333, 1.0, 0.3255], ["H", 0.1667, 0.1667, 0.3255], ["H", 0.3333, 0.5, 0.3255], ["H", 0.5, 0.8333, 0.3255], ["H", 0.6667, 0.6667, 0.3255], ["H", 0.6667, 0.1667, 0.3255], ["H", 0.8333, 0.5, 0.3255], ["H", 0.0, 0.8333, 0.3255], ["H", 1.0, 0.3333, 0.3255], ["Ga", 0.9994, 0.499, 0.0003], ["Ga", 0.1659, 0.8321, 0.9987], ["Ga", 0.9948, 0.9952, 0.0005], ["Ga", 0.1659, 0.3345, 0.9999], ["Ga", 0.3389, 0.6847, 0.0013], ["Ga", 0.3298, 0.1675, 0.9992], ["Ga", 0.5051, 0.5015, 0.0005], ["Ga", 0.6678, 0.8317, 0.0011], ["Ga", 0.4824, 0.9741, 0.0003], ["Ga", 0.662, 0.329, 0.0068], ["Ga", 0.8342, 0.6628, 0.9993], ["Ga", 0.8288, 0.1635, 0.9997], ["N", 0.1636, 0.6662, 0.0136], ["N", 0.3298, 0.0007, 0.0122], ["N", 0.1622, 0.1656, 0.0128], ["N", 0.3354, 0.5068, 0.0113], ["N", 0.5092, 0.8321, 0.0169], ["N", 0.4964, 0.3309, 0.0142], ["N", 0.6702, 0.6655, 0.0131], ["N", 0.8324, 0.0013, 0.0137], ["N", 0.6555, 0.1557, 0.011], ["N", 0.8308, 0.4943, 0.014], ["N", 0.9981, 0.8307, 0.0131], ["N", 0.9965, 0.3303, 0.0124], ["Ga", 0.1665, 0.6673, 0.0529], ["Ga", 0.3323, 0.0, 0.0523], ["Ga", 0.1657, 0.1661, 0.0525], ["Ga", 0.3338, 0.5016, 0.0521], ["Ga", 0.5014, 0.8331, 0.0548], ["Ga", 0.4978, 0.3328, 0.0539], ["Ga", 0.6676, 0.667, 0.0527], ["Ga", 0.8333, 0.9998, 0.053], ["Ga", 0.6652, 0.1631, 0.0529], ["Ga", 0.8347, 0.5014, 0.0537], ["Ga", 0.0001, 0.8331, 0.0525], ["Ga", 0.9999, 0.333, 0.0525], ["N", 0.0, 0.5, 0.0658], ["N", 0.1667, 0.8333, 0.0658], ["N", 0.0, 0.0, 0.0658], ["N", 0.1667, 0.3333, 0.0658], ["N", 0.3333, 0.6667, 0.0658], ["N", 0.3333, 0.1667, 0.0658], ["N", 0.5, 0.5, 0.0658], ["N", 0.6667, 0.8333, 0.0658], ["N", 0.5, 0.0, 0.0658], ["N", 0.6667, 0.3333, 0.0658], ["N", 0.8333, 0.6667, 0.0658], ["N", 0.8333, 0.1667, 0.0658], ["Ga", 0.0, 0.5, 0.1056], ["Ga", 0.1667, 0.8333, 0.1056], ["Ga", 0.0, 0.0, 0.1056], ["Ga", 0.1667, 0.3333, 0.1056], ["Ga", 0.3333, 0.6667, 0.1056], ["Ga", 0.3333, 0.1667, 0.1056], ["Ga", 0.5, 0.5, 0.1056], ["Ga", 0.6667, 0.8333, 0.1056], ["Ga", 0.5, 0.0, 0.1056], ["Ga", 0.6667, 0.3333, 0.1056], ["Ga", 0.8333, 0.6667, 0.1056], ["Ga", 0.8333, 0.1667, 0.1056], ["N", 0.1667, 0.6667, 0.1186], ["N", 0.3333, 1.0, 0.1186], ["N", 0.1667, 0.1667, 0.1186], ["N", 0.3333, 0.5, 0.1186], ["N", 0.5, 0.8333, 0.1186], ["N", 0.5, 0.3333, 0.1186], ["N", 0.6667, 0.6667, 0.1186], ["N", 0.8333, 1.0, 0.1186], ["N", 0.6667, 0.1667, 0.1186], ["N", 0.8333, 0.5, 0.1186], ["N", 0.0, 0.8333, 0.1186], ["N", 1.0, 0.3333, 0.1186], ["Ga", 0.1667, 0.6667, 0.1584], ["Ga", 0.3333, 1.0, 0.1584], ["Ga", 0.1667, 0.1667, 0.1584], ["Ga", 0.3333, 0.5, 0.1584], ["Ga", 0.5, 0.8333, 0.1584], ["Ga", 0.5, 0.3333, 0.1584], ["Ga", 0.6667, 0.6667, 0.1584], ["Ga", 0.8333, 1.0, 0.1584], ["Ga", 0.6667, 0.1667, 0.1584], ["Ga", 0.8333, 0.5, 0.1584], ["Ga", 0.0, 0.8333, 0.1584], ["Ga", 1.0, 0.3333, 0.1584], ["N", 0.0, 0.5, 0.1715], ["N", 0.1667, 0.8333, 0.1715], ["N", 0.0, 0.0, 0.1715], ["N", 0.1667, 0.3333, 0.1715], ["N", 0.3333, 0.6667, 0.1715], ["N", 0.3333, 0.1667, 0.1715], ["N", 0.5, 0.5, 0.1715], ["N", 0.6667, 0.8333, 0.1715], ["N", 0.5, 0.0, 0.1715], ["N", 0.6667, 0.3333, 0.1715], ["N", 0.8333, 0.6667, 0.1715], ["N", 0.8333, 0.1667, 0.1715], ["Ga", 0.0, 0.5, 0.2113], ["Ga", 0.1667, 0.8333, 0.2113], ["Ga", 0.0, 0.0, 0.2113], ["Ga", 0.1667, 0.3333, 0.2113], ["Ga", 0.3333, 0.6667, 0.2113], ["Ga", 0.3333, 0.1667, 0.2113], ["Ga", 0.5, 0.5, 0.2113], ["Ga", 0.6667, 0.8333, 0.2113], ["Ga", 0.5, 0.0, 0.2113], ["Ga", 0.6667, 0.3333, 0.2113], ["Ga", 0.8333, 0.6667, 0.2113], ["Ga", 0.8333, 0.1667, 0.2113], ["N", 0.1667, 0.6667, 0.2243], ["N", 0.3333, 1.0, 0.2243], ["N", 0.1667, 0.1667, 0.2243], ["N", 0.3333, 0.5, 0.2243], ["N", 0.5, 0.8333, 0.2243], ["N", 0.5, 0.3333, 0.2243], ["N", 0.6667, 0.6667, 0.2243], ["N", 0.8333, 1.0, 0.2243], ["N", 0.6667, 0.1667, 0.2243], ["N", 0.8333, 0.5, 0.2243], ["N", 0.0, 0.8333, 0.2243], ["N", 1.0, 0.3333, 0.2243], ["H", 0.3333, 1.0, 0.245], ["H", 0.1667, 0.1667, 0.245], ["H", 0.3333, 0.5, 0.245], ["H", 0.5, 0.8333, 0.245], ["H", 0.6667, 0.6667, 0.245], ["H", 0.6667, 0.1667, 0.245], ["H", 0.8333, 0.5, 0.245], ["H", 0.0, 0.8333, 0.245], ["H", 1.0, 0.3333, 0.245], ["Ta", 0.0098, 0.6679, 0.9409], ["Sr", 0.6568, 0.3915, 0.8177], ["O", 0.4992, 0.0552, 0.7564], ["Sr", 0.35, 0.3637, 0.8654], ["O", 0.8658, 0.5062, 0.6855], ["O", 0.9652, 0.1231, 0.9184], ["O", 0.3234, 0.1972, 0.9631], ["Sr", 0.4713, 0.719, 0.6998], ["O", 0.9883, 0.364, 0.6491], ["O", 0.2387, 0.8909, 0.8402], ["Sr", 0.1236, 0.7108, 0.6968], ["O", 0.7558, 0.2307, 0.7339], ["O", 0.5716, 0.1483, 0.807], ["O", 0.7071, 0.8948, 0.9137], ["O", 0.8825, 0.4748, 0.9119], ["O", 0.0338, 0.5255, 0.6063], ["O", 0.3437, 0.8208, 0.7154], ["Sr", 0.3995, 0.8073, 0.7613], ["O", 0.3052, 0.5536, 0.8529], ["Sr", 0.9806, 0.1447, 0.6393], ["Sr", 0.9491, 0.3189, 0.697], ["Sr", 0.7636, 0.8902, 0.8048], ["O", 0.4998, 0.5265, 0.6076], ["O", 0.5165, 0.8082, 0.8206], ["O", 0.1661, 0.6799, 0.9203], ["Ta", 0.3796, 0.6218, 0.8191], ["O", 0.9512, 0.7532, 0.9147], ["Ta", 0.6773, 0.1898, 0.7731], ["Sr", 0.3678, 0.136, 0.7838], ["O", 0.1715, 0.8882, 0.7751], ["Sr", 0.1042, 0.7458, 0.8781], ["Sr", 0.0221, 0.3689, 0.929], ["O", 0.5575, 0.9317, 0.6701], ["O", 0.3267, 0.129, 0.6076], ["O", 0.0065, 0.5131, 0.9636], ["Sr", 0.0698, 0.7068, 0.8113], ["Sr", 0.8082, 0.022, 0.7345], ["O", 0.8929, 0.5667, 0.8527], ["O", 0.2449, 0.6305, 0.797], ["O", 0.1695, 0.8419, 0.6076], ["O", 0.652, 0.5009, 0.7215], ["O", 0.3786, 0.8274, 0.974], ["Ta", 0.1723, 0.4193, 0.7486], ["Ta", 0.6782, 0.4593, 0.6872], ["O", 0.8671, 0.6852, 0.7762], ["O", 0.2375, 0.5928, 0.6615], ["Sr", 0.6513, 0.7318, 0.6279], ["O", 0.5012, 0.9816, 0.6078], ["O", 0.351, 0.1865, 0.8323], ["Ta", 0.8228, 0.0058, 0.943], ["Ta", 0.1701, 0.9937, 0.6282], ["O", 0.0007, 0.908, 0.8271], ["Sr", 0.6859, 0.6546, 0.9299], ["O", 0.6626, 0.8399, 0.9639], ["O", 0.7648, 0.0842, 0.7813], ["O", 0.1473, 0.3422, 0.7826], ["Ta", 0.3469, 0.3748, 0.9436], ["Ta", 0.7727, 0.4559, 0.881], ["Ta", 0.0033, 0.8509, 0.7594], ["O", 0.1816, 0.3488, 0.962], ["Sr", 0.5718, 0.5699, 0.7602], ["O", 0.1739, 0.3471, 0.611], ["Sr", 0.8634, 0.5447, 0.631], ["O", 0.8164, 0.1167, 0.6074], ["O", 0.7867, 0.0444, 0.841], ["O", 0.3036, 0.273, 0.9121], ["O", 0.0169, 0.9886, 0.6096], ["Sr", 0.9593, 0.2471, 0.8149], ["Ta", 0.1738, 0.0328, 0.8445], ["O", 0.1995, 0.1457, 0.6528], ["O", 0.5653, 0.2721, 0.6768], ["O", 0.9542, 0.9757, 0.9632], ["O", 0.12, 0.2739, 0.7242], ["Sr", 0.6652, 0.1448, 0.6365], ["O", 0.6653, 0.3407, 0.6118], ["O", 0.0678, 0.5024, 0.7357], ["O", 0.9132, 0.0862, 0.6874], ["O", 0.678, 0.2806, 0.8661], ["O", 0.8129, 0.1528, 0.9614], ["O", 0.3971, 0.5475, 0.9266], ["O", 0.1443, 0.9821, 0.8817], ["Sr", 0.562, 0.0269, 0.8448], ["O", 0.4846, 0.5363, 0.8088], ["O", 0.0173, 0.8339, 0.7222], ["O", 0.1666, 0.8906, 0.6604], ["Sr", 0.9001, 0.9948, 0.8746], ["O", 0.6148, 0.8001, 0.7447], ["Ta", 0.1532, 0.4902, 0.6287], ["Sr", 0.147, 0.0289, 0.9297], ["Sr", 0.4279, 0.7708, 0.9307], ["O", 0.3145, 0.6456, 0.6086], ["O", 0.8406, 0.635, 0.9631], ["Sr", 0.5196, 0.0617, 0.7065], ["O", 0.522, 0.4763, 0.9639], ["O", 0.8209, 0.6992, 0.6075], ["O", 0.6014, 0.3413, 0.7707], ["O", 0.3587, 0.5467, 0.7422], ["O", 0.6405, 0.5077, 0.888], ["O", 0.6402, 0.5629, 0.6624], ["O", 0.8363, 0.3622, 0.7912], ["Sr", 0.4447, 0.335, 0.6344], ["Sr", 0.8409, 0.4829, 0.748], ["O", 0.9627, 0.9892, 0.7659], ["Sr", 0.1085, 0.0721, 0.6977], ["Sr", 0.3514, 0.8316, 0.6399], ["O", 0.1153, 0.1728, 0.8517], ["O", 0.127, 0.8296, 0.962]]}, "structure_after_r2scan": {"lattice_angstrom": [[9.567, 5.524, 0.0], [-9.567, 5.524, 0.0], [0.0, 0.0, 49.175]], "sites_fractional": [["Ga", 0.9979, 0.5045, 0.5677], ["Ga", 0.168, 0.8344, 0.5711], ["Ga", 0.0004, 0.9963, 0.5721], ["Ga", 0.1644, 0.3357, 0.572], ["Ga", 0.3288, 0.6637, 0.5715], ["Ga", 0.3339, 0.1645, 0.57], ["Ga", 0.4967, 0.5045, 0.5711], ["Ga", 0.6668, 0.8357, 0.561], ["Ga", 0.4995, 0.0007, 0.5722], ["Ga", 0.6631, 0.3348, 0.5739], ["Ga", 0.8324, 0.6727, 0.5712], ["Ga", 0.8276, 0.1591, 0.5722], ["N", 0.1682, 0.6703, 0.5567], ["N", 0.3344, 0.0, 0.5571], ["N", 0.1649, 0.1679, 0.5592], ["N", 0.3277, 0.4987, 0.5573], ["N", 0.4961, 0.8309, 0.5574], ["N", 0.4981, 0.3357, 0.5586], ["N", 0.6646, 0.6666, 0.556], ["N", 0.8387, 0.9996, 0.5565], ["N", 0.6661, 0.1692, 0.5585], ["N", 0.8281, 0.5019, 0.5581], ["N", 0.0019, 0.8348, 0.5574], ["N", 0.9954, 0.3316, 0.5586], ["Ga", 0.1674, 0.6681, 0.5176], ["Ga", 0.3334, 0.9998, 0.518], ["Ga", 0.1667, 0.1673, 0.5187], ["Ga", 0.3323, 0.4996, 0.5182], ["Ga", 0.4962, 0.8331, 0.5172], ["Ga", 0.5004, 0.3335, 0.5187], ["Ga", 0.6665, 0.6641, 0.5167], ["Ga", 0.8372, 0.0029, 0.5168], ["Ga", 0.6665, 0.1678, 0.519], ["Ga", 0.8314, 0.4996, 0.5184], ["Ga", 0.0006, 0.8336, 0.5182], ["Ga", 0.9996, 0.3326, 0.5185], ["N", 0.0, 0.5, 0.5047], ["N", 0.1667, 0.8333, 0.5047], ["N", 0.0, 0.0, 0.5047], ["N", 0.1667, 0.3333, 0.5047], ["N", 0.3333, 0.6667, 0.5047], ["N", 0.3333, 0.1667, 0.5047], ["N", 0.5, 0.5, 0.5047], ["N", 0.6667, 0.8333, 0.5047], ["N", 0.5, 0.0, 0.5047], ["N", 0.6667, 0.3333, 0.5047], ["N", 0.8333, 0.6667, 0.5047], ["N", 0.8333, 0.1667, 0.5047], ["Ga", 0.0, 0.5, 0.4649], ["Ga", 0.1667, 0.8333, 0.4649], ["Ga", 0.0, 0.0, 0.4649], ["Ga", 0.1667, 0.3333, 0.4649], ["Ga", 0.3333, 0.6667, 0.4649], ["Ga", 0.3333, 0.1667, 0.4649], ["Ga", 0.5, 0.5, 0.4649], ["Ga", 0.6667, 0.8333, 0.4649], ["Ga", 0.5, 0.0, 0.4649], ["Ga", 0.6667, 0.3333, 0.4649], ["Ga", 0.8333, 0.6667, 0.4649], ["Ga", 0.8333, 0.1667, 0.4649], ["N", 0.1667, 0.6667, 0.4519], ["N", 0.3333, 1.0, 0.4519], ["N", 0.1667, 0.1667, 0.4519], ["N", 0.3333, 0.5, 0.4519], ["N", 0.5, 0.8333, 0.4519], ["N", 0.5, 0.3333, 0.4519], ["N", 0.6667, 0.6667, 0.4519], ["N", 0.8333, 1.0, 0.4519], ["N", 0.6667, 0.1667, 0.4519], ["N", 0.8333, 0.5, 0.4519], ["N", 0.0, 0.8333, 0.4519], ["N", 1.0, 0.3333, 0.4519], ["Ga", 0.1667, 0.6667, 0.4121], ["Ga", 0.3333, 1.0, 0.4121], ["Ga", 0.1667, 0.1667, 0.4121], ["Ga", 0.3333, 0.5, 0.4121], ["Ga", 0.5, 0.8333, 0.4121], ["Ga", 0.5, 0.3333, 0.4121], ["Ga", 0.6667, 0.6667, 0.4121], ["Ga", 0.8333, 1.0, 0.4121], ["Ga", 0.6667, 0.1667, 0.4121], ["Ga", 0.8333, 0.5, 0.4121], ["Ga", 0.0, 0.8333, 0.4121], ["Ga", 1.0, 0.3333, 0.4121], ["N", 0.0, 0.5, 0.3991], ["N", 0.1667, 0.8333, 0.3991], ["N", 0.0, 0.0, 0.3991], ["N", 0.1667, 0.3333, 0.3991], ["N", 0.3333, 0.6667, 0.3991], ["N", 0.3333, 0.1667, 0.3991], ["N", 0.5, 0.5, 0.3991], ["N", 0.6667, 0.8333, 0.3991], ["N", 0.5, 0.0, 0.3991], ["N", 0.6667, 0.3333, 0.3991], ["N", 0.8333, 0.6667, 0.3991], ["N", 0.8333, 0.1667, 0.3991], ["Ga", 0.0, 0.5, 0.3593], ["Ga", 0.1667, 0.8333, 0.3593], ["Ga", 0.0, 0.0, 0.3593], ["Ga", 0.1667, 0.3333, 0.3593], ["Ga", 0.3333, 0.6667, 0.3593], ["Ga", 0.3333, 0.1667, 0.3593], ["Ga", 0.5, 0.5, 0.3593], ["Ga", 0.6667, 0.8333, 0.3593], ["Ga", 0.5, 0.0, 0.3593], ["Ga", 0.6667, 0.3333, 0.3593], ["Ga", 0.8333, 0.6667, 0.3593], ["Ga", 0.8333, 0.1667, 0.3593], ["N", 0.1667, 0.6667, 0.3463], ["N", 0.3333, 1.0, 0.3463], ["N", 0.1667, 0.1667, 0.3463], ["N", 0.3333, 0.5, 0.3463], ["N", 0.5, 0.8333, 0.3463], ["N", 0.5, 0.3333, 0.3463], ["N", 0.6667, 0.6667, 0.3463], ["N", 0.8333, 1.0, 0.3463], ["N", 0.6667, 0.1667, 0.3463], ["N", 0.8333, 0.5, 0.3463], ["N", 0.0, 0.8333, 0.3463], ["N", 1.0, 0.3333, 0.3463], ["H", 0.3333, 1.0, 0.3255], ["H", 0.1667, 0.1667, 0.3255], ["H", 0.3333, 0.5, 0.3255], ["H", 0.5, 0.8333, 0.3255], ["H", 0.6667, 0.6667, 0.3255], ["H", 0.6667, 0.1667, 0.3255], ["H", 0.8333, 0.5, 0.3255], ["H", 0.0, 0.8333, 0.3255], ["H", 1.0, 0.3333, 0.3255], ["Ga", 0.0013, 0.5004, 0.9998], ["Ga", 0.1663, 0.8325, 0.9968], ["Ga", 0.9962, 0.9954, 0.9998], ["Ga", 0.1695, 0.3356, 0.9989], ["Ga", 0.3415, 0.6864, 0.0005], ["Ga", 0.3314, 0.1667, 0.9999], ["Ga", 0.5085, 0.5032, 0.001], ["Ga", 0.6693, 0.8322, 0.0006], ["Ga", 0.4848, 0.9742, 0.9994], ["Ga", 0.6639, 0.3306, 0.0061], ["Ga", 0.837, 0.6641, 0.9981], ["Ga", 0.8307, 0.1639, 0.9992], ["N", 0.1664, 0.6684, 0.0129], ["N", 0.3311, 0.9987, 0.0118], ["N", 0.1632, 0.1661, 0.0126], ["N", 0.3379, 0.5078, 0.011], ["N", 0.5108, 0.8327, 0.0167], ["N", 0.4982, 0.3316, 0.0144], ["N", 0.674, 0.6673, 0.013], ["N", 0.8344, 0.0019, 0.0134], ["N", 0.6578, 0.1571, 0.0106], ["N", 0.8327, 0.4959, 0.0136], ["N", 0.0007, 0.8318, 0.0125], ["N", 0.9995, 0.3312, 0.0118], ["Ga", 0.1668, 0.6679, 0.0524], ["Ga", 0.3321, 0.9991, 0.052], ["Ga", 0.1653, 0.1662, 0.0523], ["Ga", 0.3339, 0.502, 0.0519], ["Ga", 0.5015, 0.8331, 0.0545], ["Ga", 0.4983, 0.3329, 0.0539], ["Ga", 0.6685, 0.6676, 0.0525], ["Ga", 0.8335, 0.9998, 0.0527], ["Ga", 0.6652, 0.163, 0.0526], ["Ga", 0.8349, 0.5017, 0.0533], ["Ga", 0.0004, 0.8331, 0.052], ["Ga", 0.0003, 0.3331, 0.0521], ["N", 0.0, 0.5, 0.0658], ["N", 0.1667, 0.8333, 0.0658], ["N", 0.0, 0.0, 0.0658], ["N", 0.1667, 0.3333, 0.0658], ["N", 0.3333, 0.6667, 0.0658], ["N", 0.3333, 0.1667, 0.0658], ["N", 0.5, 0.5, 0.0658], ["N", 0.6667, 0.8333, 0.0658], ["N", 0.5, 0.0, 0.0658], ["N", 0.6667, 0.3333, 0.0658], ["N", 0.8333, 0.6667, 0.0658], ["N", 0.8333, 0.1667, 0.0658], ["Ga", 0.0, 0.5, 0.1056], ["Ga", 0.1667, 0.8333, 0.1056], ["Ga", 0.0, 0.0, 0.1056], ["Ga", 0.1667, 0.3333, 0.1056], ["Ga", 0.3333, 0.6667, 0.1056], ["Ga", 0.3333, 0.1667, 0.1056], ["Ga", 0.5, 0.5, 0.1056], ["Ga", 0.6667, 0.8333, 0.1056], ["Ga", 0.5, 0.0, 0.1056], ["Ga", 0.6667, 0.3333, 0.1056], ["Ga", 0.8333, 0.6667, 0.1056], ["Ga", 0.8333, 0.1667, 0.1056], ["N", 0.1667, 0.6667, 0.1186], ["N", 0.3333, 1.0, 0.1186], ["N", 0.1667, 0.1667, 0.1186], ["N", 0.3333, 0.5, 0.1186], ["N", 0.5, 0.8333, 0.1186], ["N", 0.5, 0.3333, 0.1186], ["N", 0.6667, 0.6667, 0.1186], ["N", 0.8333, 1.0, 0.1186], ["N", 0.6667, 0.1667, 0.1186], ["N", 0.8333, 0.5, 0.1186], ["N", 0.0, 0.8333, 0.1186], ["N", 1.0, 0.3333, 0.1186], ["Ga", 0.1667, 0.6667, 0.1584], ["Ga", 0.3333, 1.0, 0.1584], ["Ga", 0.1667, 0.1667, 0.1584], ["Ga", 0.3333, 0.5, 0.1584], ["Ga", 0.5, 0.8333, 0.1584], ["Ga", 0.5, 0.3333, 0.1584], ["Ga", 0.6667, 0.6667, 0.1584], ["Ga", 0.8333, 1.0, 0.1584], ["Ga", 0.6667, 0.1667, 0.1584], ["Ga", 0.8333, 0.5, 0.1584], ["Ga", 0.0, 0.8333, 0.1584], ["Ga", 1.0, 0.3333, 0.1584], ["N", 0.0, 0.5, 0.1715], ["N", 0.1667, 0.8333, 0.1715], ["N", 0.0, 0.0, 0.1715], ["N", 0.1667, 0.3333, 0.1715], ["N", 0.3333, 0.6667, 0.1715], ["N", 0.3333, 0.1667, 0.1715], ["N", 0.5, 0.5, 0.1715], ["N", 0.6667, 0.8333, 0.1715], ["N", 0.5, 0.0, 0.1715], ["N", 0.6667, 0.3333, 0.1715], ["N", 0.8333, 0.6667, 0.1715], ["N", 0.8333, 0.1667, 0.1715], ["Ga", 0.0, 0.5, 0.2113], ["Ga", 0.1667, 0.8333, 0.2113], ["Ga", 0.0, 0.0, 0.2113], ["Ga", 0.1667, 0.3333, 0.2113], ["Ga", 0.3333, 0.6667, 0.2113], ["Ga", 0.3333, 0.1667, 0.2113], ["Ga", 0.5, 0.5, 0.2113], ["Ga", 0.6667, 0.8333, 0.2113], ["Ga", 0.5, 0.0, 0.2113], ["Ga", 0.6667, 0.3333, 0.2113], ["Ga", 0.8333, 0.6667, 0.2113], ["Ga", 0.8333, 0.1667, 0.2113], ["N", 0.1667, 0.6667, 0.2243], ["N", 0.3333, 1.0, 0.2243], ["N", 0.1667, 0.1667, 0.2243], ["N", 0.3333, 0.5, 0.2243], ["N", 0.5, 0.8333, 0.2243], ["N", 0.5, 0.3333, 0.2243], ["N", 0.6667, 0.6667, 0.2243], ["N", 0.8333, 1.0, 0.2243], ["N", 0.6667, 0.1667, 0.2243], ["N", 0.8333, 0.5, 0.2243], ["N", 0.0, 0.8333, 0.2243], ["N", 1.0, 0.3333, 0.2243], ["H", 0.3333, 1.0, 0.245], ["H", 0.1667, 0.1667, 0.245], ["H", 0.3333, 0.5, 0.245], ["H", 0.5, 0.8333, 0.245], ["H", 0.6667, 0.6667, 0.245], ["H", 0.6667, 0.1667, 0.245], ["H", 0.8333, 0.5, 0.245], ["H", 0.0, 0.8333, 0.245], ["H", 1.0, 0.3333, 0.245], ["Ta", 0.0158, 0.6616, 0.9388], ["Sr", 0.6363, 0.4254, 0.8212], ["O", 0.4902, 0.1073, 0.7555], ["Sr", 0.3885, 0.419, 0.8732], ["O", 0.8426, 0.5282, 0.6871], ["O", 0.969, 0.1229, 0.9179], ["O", 0.3295, 0.1972, 0.964], ["Sr", 0.5116, 0.771, 0.707], ["O", 0.9501, 0.3602, 0.6444], ["O", 0.2963, 0.9485, 0.8373], ["Sr", 0.1418, 0.7466, 0.698], ["O", 0.7438, 0.2933, 0.7315], ["O", 0.5791, 0.1957, 0.8062], ["O", 0.7125, 0.8952, 0.9129], ["O", 0.8862, 0.4655, 0.9128], ["O", 0.0157, 0.5417, 0.6048], ["O", 0.3599, 0.8533, 0.718], ["Sr", 0.4087, 0.8617, 0.7657], ["O", 0.3657, 0.6715, 0.8646], ["Sr", 0.9775, 0.153, 0.6403], ["Sr", 0.971, 0.3821, 0.693], ["Sr", 0.765, 0.9612, 0.7971], ["O", 0.4984, 0.5413, 0.6067], ["O", 0.527, 0.8595, 0.8156], ["O", 0.1743, 0.6664, 0.921], ["Ta", 0.3936, 0.6805, 0.8271], ["O", 0.9466, 0.7252, 0.9104], ["Ta", 0.6674, 0.2556, 0.7701], ["Sr", 0.3571, 0.1587, 0.7899], ["O", 0.1706, 0.9229, 0.7744], ["Sr", 0.1929, 0.7584, 0.8752], ["Sr", 0.0221, 0.3636, 0.9294], ["O", 0.5656, 0.9577, 0.6717], ["O", 0.3317, 0.1471, 0.6081], ["O", 0.0051, 0.5091, 0.9632], ["Sr", 0.0758, 0.7702, 0.8147], ["Sr", 0.8165, 0.0944, 0.7335], ["O", 0.9603, 0.6223, 0.8551], ["O", 0.2258, 0.6462, 0.8112], ["O", 0.1765, 0.8588, 0.6081], ["O", 0.638, 0.5733, 0.7212], ["O", 0.3884, 0.8284, 0.9725], ["Ta", 0.1804, 0.4785, 0.7478], ["Ta", 0.6597, 0.4959, 0.6898], ["O", 0.8581, 0.7655, 0.7794], ["O", 0.1832, 0.5934, 0.6607], ["Sr", 0.6582, 0.7526, 0.6255], ["O", 0.501, 0.9805, 0.608], ["O", 0.3932, 0.2404, 0.8403], ["Ta", 0.8266, 0.0039, 0.9423], ["Ta", 0.1798, 0.0112, 0.6293], ["O", 0.0618, 0.9751, 0.8346], ["Sr", 0.6971, 0.6583, 0.9281], ["O", 0.6676, 0.8373, 0.9634], ["O", 0.7753, 0.1648, 0.7778], ["O", 0.1074, 0.3618, 0.7768], ["Ta", 0.3655, 0.3765, 0.9446], ["Ta", 0.822, 0.507, 0.8802], ["Ta", 0.0072, 0.8944, 0.7577], ["O", 0.1943, 0.3529, 0.961], ["Sr", 0.5728, 0.6121, 0.7665], ["O", 0.156, 0.3537, 0.6106], ["Sr", 0.8428, 0.5423, 0.6334], ["O", 0.8074, 0.0974, 0.6067], ["O", 0.8173, 0.1063, 0.8366], ["O", 0.3541, 0.2788, 0.9141], ["O", 0.0195, 0.996, 0.6107], ["Sr", 0.9428, 0.3349, 0.8119], ["Ta", 0.2309, 0.0744, 0.8544], ["O", 0.1966, 0.1609, 0.6533], ["O", 0.5292, 0.3102, 0.6821], ["O", 0.9591, 0.9744, 0.9623], ["O", 0.1763, 0.3751, 0.7181], ["Sr", 0.671, 0.1503, 0.6355], ["O", 0.658, 0.3424, 0.6113], ["O", 0.0712, 0.5537, 0.7343], ["O", 0.9361, 0.1482, 0.6894], ["O", 0.7422, 0.3452, 0.8599], ["O", 0.8161, 0.1509, 0.9609], ["O", 0.4151, 0.5409, 0.9233], ["O", 0.2217, 0.9807, 0.8875], ["Sr", 0.5837, 0.0817, 0.8439], ["O", 0.4674, 0.5649, 0.8179], ["O", 0.9966, 0.8088, 0.7252], ["O", 0.2012, 0.9224, 0.661], ["Sr", 0.9206, 0.0361, 0.8689], ["O", 0.6385, 0.8691, 0.7499], ["Ta", 0.1259, 0.4964, 0.627], ["Sr", 0.1588, 0.0397, 0.9286], ["Sr", 0.4367, 0.7636, 0.9288], ["O", 0.2964, 0.6453, 0.6086], ["O", 0.8499, 0.641, 0.9619], ["Sr", 0.5066, 0.094, 0.7058], ["O", 0.5363, 0.4827, 0.9646], ["O", 0.8185, 0.7003, 0.6068], ["O", 0.5766, 0.3845, 0.7718], ["O", 0.3669, 0.6164, 0.7524], ["O", 0.6708, 0.5386, 0.8825], ["O", 0.6381, 0.5889, 0.6607], ["O", 0.8243, 0.4345, 0.7876], ["Sr", 0.4397, 0.3534, 0.6356], ["Sr", 0.8527, 0.5528, 0.7447], ["O", 0.0099, 0.0602, 0.7512], ["Sr", 0.1363, 0.1528, 0.7022], ["Sr", 0.3539, 0.8363, 0.641], ["O", 0.167, 0.1939, 0.8704], ["O", 0.132, 0.8283, 0.9598]]}, "definitions": "The barrier for holes is the channel's valence edge less the insulator's, and that for electrons is the insulator's conduction edge less the channel's. By our own rule, the glass's valence edge passes over one filled level for every 20 anions, which in oxides usually puts it 0.2 to 0.7 eV under the highest, and with nitrogen can put it further. Its conduction edge passes over up to as many empty levels that are spread over fewer than ten atoms.", "run_times": ["r²SCAN and HSE06 on the channel's crystal (4 atoms): 11 s on 16 vCPUs (Intel Xeon).", "melt, quench and vibrations of the glass with PET-MAD, 6 runs (98 atoms): 1,728 to 2,597 s each on 4 vCPUs (AMD EPYC).", "r²SCAN relaxation of the glass in the DFT code, 6 runs (98 atoms): 330 to 1,029 s each on 16 vCPUs (AMD EPYC, Intel Xeon).", "levels of the glass in the DFT code, once with HSE06 and twice with dielectric-dependent PBE0, 6 runs (98 atoms): 235 to 674 s each on 16 vCPUs (AMD EPYC, Intel Xeon).", "melt and quench of the insulator on the channel with PET-MAD, 10 runs (275 atoms): 789 to 1,311 s each on 16 vCPUs (AMD EPYC, Intel Xeon).", "r²SCAN relaxation of the stack in the DFT code, 10 runs (365 atoms): 543 to 1,042 s each on 16 vCPUs (AMD EPYC, Intel Xeon)."]}